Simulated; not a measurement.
{"formula": "NbV2Te6", "space_group": "C2/m", "property": "relaxed structure and formation energy", "method": {"name": "r²SCAN+rVV10", "program": "dft", "known_error": "On layered crystals in our tests, it missed measured formation enthalpies by 0.08 eV per atom and volumes by 1.9% on average. Its competing phases and elements may have used any of our builds. Put on one zero, their energies agreed within 0.13 meV per atom in nine of ten, but about one magnetic run in fifty ended in another state."}, "notes": ["A learned potential took the relaxation's first steps, and DFT finished it. No distortion of lower symmetry was looked for, except any that an order of spins or orbitals brings, so the crystal may be unstable against one.", "The values with spin–orbit coupling rest on a further run, with no atom moved and the spins started along c. All the others leave it out.", "The hull is built from a list of measured and predicted phases of these elements, in the same method. Most of those were relaxed by a learned potential and then loosely by DFT, which in a few left the potential's cell as it was.", "In our tests the cohesive energies of 22 transition metals missed by 0.4 eV per atom on average, and a compound carries its elements' errors in proportion.", "The states at the Fermi level are averaged over about 0.1 eV.", "A label such as Te1 counts that element's sites, in the structure's order.", "The formation energy is relative to bcc Nb, bcc V and trigonal Te.", "r²SCAN+rVV10 can give a metal moments that are too large, or that the real one lacks, and can choose the wrong order."], "values": {"formation_energy_eV_per_atom": -0.481, "energy_above_hull_meV_per_atom": 65, "cohesive_energy_eV_per_atom": 4.0, "band_gap_eV": 0.0, "states_at_fermi_level_per_eV_per_atom": 0.43, "unenhanced_sommerfeld_coefficient_mJ_per_K2_per_mol_of_atoms": 1.01, "density_g_per_cm3": 6.79, "volume_Å3_per_atom": 26.09, "magnetic_order": "antiferromagnetic", "kind_of_order_is_decided_in_this_method": true, "net_moment_μB_per_formula_unit": 0.0, "formation_energy_with_spin_orbit_eV_per_atom": -0.48, "band_gap_with_spin_orbit_eV": 0.0, "states_at_fermi_level_with_spin_orbit_per_eV_per_atom": 0.45, "dimensions_of_bonding": 2, "is_polar": false, "nearest_neighbours_Å": {"V–Te": 2.68, "Nb–Te": 2.79}, "neighbours": {"Nb": "6 Te (4 at 2.79 and 2 at 2.81 Å) [NbTe₆ octahedron, angles 82 to 98°]", "V": "6 Te at 2.68 to 2.78 Å [VTe₆ octahedron, angles 81 to 103°]", "Te1": "2 V at 2.69 Å and 1 Nb at 2.81 Å", "Te2": "3 V (2 at 2.74 and 1 at 2.78 Å)", "Te3": "1 V at 2.68 Å and 2 Nb at 2.79 Å"}, "shortest_distances_of_other_pairs_Å": {"Nb–V": 3.52, "Nb–Nb": 3.64, "V–V": 3.64}, "lowest_mixture_of_other_formulas": [{"formula": "VTe2", "space_group": "Pa-3", "share_of_atoms": 0.667, "formation_energy_eV_per_atom": -0.547, "structure_is_by_analogy": true}, {"formula": "NbTe2", "space_group": "C2/m", "share_of_atoms": 0.333, "formation_energy_eV_per_atom": -0.547, "structure_is_from": "the Materials Project"}], "energy_above_that_mixture_meV_per_atom": 65}, "structure": {"cell": {"a": 14.687, "b": 3.639, "c": 9.274, "beta": 108.65}, "sites": [["Nb", "2a", 0, 0, 0], ["V", "4i", 0.35, 0, 0.6895], ["Te", "4i", 0.0152, 0, 0.3102], ["Te", "4i", 0.2973, 0, 0.374], ["Te", "4i", 0.3528, 0, 0.9797]], "relaxed_in": "r²SCAN+rVV10", "before_relaxation": {"source": "a calculated one, made by putting other elements into a structure from the Materials Project or the Crystallography Open Database and relaxing it with the learned potential PET-OMat", "space_group": "C2/m", "cell": {"a": 15.324, "b": 3.574, "c": 9.498, "beta": 112.85}, "sites": [["Nb", "2a", 0, 0, 0], ["V", "4i", 0.36, 0, 0.7062], ["Te", "4i", 0.0156, 0, 0.309], ["Te", "4i", 0.2884, 0, 0.3843], ["Te", "4i", 0.3517, 0, 0.9753]]}}, "notes_on_the_results": {"notes": ["Through its 6 Te, Nb shares edges with 2 Nb and 4 V. Through its 6 Te, V shares edges with 2 Nb and 4 V.", "The strongest bonds, judged by their lengths, form layers, and the shortest contact between those is Te–Te at 3.65 Å.", "Another structure of this formula, one from Alexandria in space group C2/m too but with its atoms arranged differently, lies 10 meV per atom above the crystal."]}, "run_times": {"relaxation_and_ground_state": ["The learned potential PET-OMat, first guess at the structure, which DFT may not use (9 atoms): 8 s on 4 vCPUs (Intel Xeon).", "r²SCAN+rVV10 single point (9 atoms, 60 k-points, spin-polarised): 5 s on 16 vCPUs (AMD EPYC).", "r²SCAN+rVV10 relaxation, 2 runs (9 atoms, 180 k-points, spin-polarised): 26 s (5 steps) and 49 s (9 steps) on 16 vCPUs.", "r²SCAN+rVV10 relaxation (9 atoms, 432 k-points, spin-polarised, 4 steps): 5 s on one H100 GPU.", "r²SCAN+rVV10 single point (9 atoms, 144 k-points, light settings): 16 s on 4 vCPUs (AMD EPYC).", "r²SCAN+rVV10 single point, 25 runs (spin-polarised, light settings): from 7 s (9 atoms, 144 k-points) to 36 s (18 atoms, 72 k-points) on 16 vCPUs (AMD EPYC), summing to 6.7 min.", "r²SCAN+rVV10 relaxation, 3 runs (18 atoms, spin-polarised): from 52 s (84 k-points, 7 steps) to 1.7 min (96 k-points, 8 steps) on 16 vCPUs (AMD EPYC), summing to 3.9 min.", "r²SCAN+rVV10 single point with band energies (18 atoms, 216 k-points, bands at 152 k-points, spin-polarised): 90 s on 16 vCPUs (AMD EPYC).", "r²SCAN+rVV10 single point with density of states (18 atoms, 48 k-points, 384-point k-mesh for the density of states, spin-polarised): 43 s on 16 vCPUs (AMD EPYC).", "r²SCAN+rVV10+SOC single point with density of states (18 atoms, 48 k-points, 384-point k-mesh for the density of states): 2.3 min on 16 vCPUs (AMD EPYC).", "Together these used 4.4 vCPU-hours and 5 s of an H100."]}}